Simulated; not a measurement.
{"formula": "BaAl2SnS6", "space_group": "C2/c", "property": "refractive index and optical absorption", "method": {"name": "r²SCAN+rVV10 by independent particles, moved to HSE06's gap, without excitons, local fields, phonons or spin–orbit coupling", "program": "dft", "known_error": "In our tests on 54 crystals with direct gaps over 1.2 eV, it missed the refractive index measured below the gap by 3% on average, while Abbe numbers were about a quarter too high, and absorption near the edge was often only half the measured."}, "notes": ["The onsets share the error of HSE06's gap. In our tests on 150 semiconductors to which it gave 1 to 4 eV, HSE06 missed the measured gap by 0.3 eV on average, and was up to about 1 eV too narrow in ionic ones."], "caution": "Some of these results are doubtful; see the notes after them.", "structure": {"cell": {"a": 12.638, "b": 11.273, "c": 6.945, "beta": 107.38}, "sites": [["Ba", "4e", 0, 0.1765, 0.25], ["Al", "8f", 0.2087, 0.0912, 0.7791], ["Sn", "4e", 0, 0.6034, 0.25], ["S", "8f", 0.1034, 0.4162, 0.1323], ["S", "8f", 0.1487, 0.2753, 0.6708], ["S", "8f", 0.1375, 0.0329, 0.0179]], "relaxed_in": "r²SCAN+rVV10", "starting_structure": "a calculated one from the Alexandria database"}, "values": {"refractive_index_at_long_wavelengths": 2.42, "electronic_permittivity": 5.85, "refractive_index_at_589_nm": 2.68, "refractive_index_at_589_nm_by_polarisation": {"at 45° from a": 2.61, "along b": 2.62, "at 28° from c": 2.81}, "birefringence_at_long_wavelengths": 0.052, "birefringence_at_589_nm": 0.196, "abbe_number": null, "onset_of_direct_absorption_at_1_per_μm_eV": 1.67, "onset_above_band_gap_eV": 0.09, "onset_of_direct_absorption_at_10_per_μm_eV": 2.57, "direct_absorption_at_589_nm_per_μm": 2.2, "efficiency_of_an_ideal_solar_cell_0.5_μm_thick_by_direct_absorption_percent": 25.4}, "ground_state": {"method": "r²SCAN+rVV10", "program": "dft", "energy_above_hull_meV_per_atom": 83, "magnetic_order": "none"}, "notes_on_the_results": {"notes": ["Every transition is moved up by 0.54 eV, which makes the least direct gap 1.57 eV, as in HSE06. That is also its band gap.", "The transition across r²SCAN+rVV10's least direct gap, at Γ, is weak: its Kane energy 2|p|²/m is 0.71 eV, as a mean over polarisations. That is summed over the 2 transitions within about 0.03 eV of the lowest. The first transition at that point whose mean Kane energy is 1 eV or more lies 2.39 eV higher.", "Some polarisation reaches 1 per μm at 1.62 eV, and at 2.03 eV all of them do, a spread of 0.41 eV. The first polarisation lies at 42° from a and the last at 28° from c, 87° apart.", "Up to 9 eV, the mean ε₂, smoothed by 0.1 eV, has peaks of 2.6 at 3.2 eV and 9.6 at 6.4 eV.", "Light of 589 nm lies above the direct gap, so the index there is the real part of a complex one, which we haven't tested and which can change fast with the wavelength. The mean index rises by 0.1276 from 656 to 486 nm, for an Abbe number of 13.2, which doesn't count, since the crystal absorbs at or near those wavelengths.", "Sunlight (AM1.5G) offers 26.4 mA/cm² above the band gap of 1.57 eV, of which a film 500 nm thick on a mirror, with no reflection at its front, absorbs 21.7. With only the radiative loss of a perfect absorber with that gap, a film's efficiency would be 25.4%.", "The remaining notes are on the crystal's structure and ground state.", "The crystal's relaxation moved far from the starting structure.", "At its size, the gap in r²SCAN+rVV10 is typically 20 to 40% too narrow, by our tests, and can be under half the real one."]}, "run_times": {"this_property": ["HSE06 single point with band energies (20 atoms, 36 k-points, bands at 5 k-points): 25 s on 32 vCPUs (AMD EPYC).", "r²SCAN+rVV10 single point with independent-particle optics (20 atoms, 36 k-points, 163 bands, k·p interpolation between the k-points): 85 s on 4 vCPUs (AMD EPYC).", "r²SCAN+rVV10 single point with independent-particle optics (20 atoms, 36 k-points, 1 k-point for the optics, 40 empty bands): 19 s on 16 vCPUs (AMD EPYC).", "Together these used 24 vCPU-minutes."]}}